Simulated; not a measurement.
{"material": "amorphous Ta₀.₆Y₀.₄O₂.₁ on monolayer MoTe₂", "family": "amorphous insulators on monolayer channels", "design": {"channel": "MoTe2", "host": "Ta", "guest": "Y", "share": 0.4, "nitrogen": 0}, "what": "one periodic stack of amorphous Ta₀.₆Y₀.₄O₂.₁ and monolayer MoTe₂, with two interfaces", "formula": "Mo12Ta25Y17H8O92Te24", "method": "A stack is periodic, with one perfect trigonal prismatic sheet of 12 formula units between the two faces of a film of the insulator. The film was melted and quenched alone by the learned potential PET-MAD, with every mass set to 25 u, and four hydrogens on each face, which extra anions balance (two H₂O in an oxide). Restraints kept it within 21 Å, the anions apart, and each hydrogen on an anion near its face. That potential, with D3's dispersion, laid the sheet on the film and set the stack's height. Then r²SCAN+rVV10 relaxed its atoms for up to about eight steps at Γ, and r²SCAN at one other k-point lined up the sheet and the film's middle by the potentials at their atoms. The insulator's edges are medians over 6 cells of the glass alone, which PET-MAD quenched and r²SCAN relaxed. They are from PBE0 with 1/ε∞ of exact exchange, in one snapshot of PET-MAD's zero-point and 300 K vibrations. The sheet is cut from the 2H crystal, as r²SCAN+rVV10 relaxes that. Its edges are the free sheet's in HSE06, each moved as spin–orbit coupling moves r²SCAN's. The code is our DFT code, but for the crystal, the spin–orbit shifts and the glass's ε∞, which are VASP's.", "check_against_measurements": {"summary": "This method failed its check, against 20 barriers for holes by photoemission on MoS₂ and WS₂ of one or more layers. A change of insulator was 1.31 eV off (root mean square), where 0.5 was allowed and predicting no change gives 1.28. The values were 1.0 eV off, and the worst, one each of TiO₂ and ZnO, 2.5 eV. Three changes of channel on silica were 0.95 eV off, against 0.57. Six conduction edges by internal photoemission were from 0.4 eV too low to 1.4 eV too high. These figures are from before hydrogen was tethered to the anions in the melt. The channel's gap, which the barrier for electrons subtracts, is unchecked, as are the density, the permittivity and the bonds.", "properties": {}}, "caveats": ["The barriers rest on the dipoles of the film's faces, which the potential and the assumed amount of hydrogen set, and the standard errors leave that out. The potential feels no long-range field, and nothing keeps a film unpolarised. So a stack's barriers are for the film's middle, between faces whose own can differ by 2 eV. An insulator that is grown on a sheet may meet it quite differently, and its screening of the sheet's gap isn't included.", "A stack has a gap if r²SCAN gives it over 0.3 eV at its one k-point. The others are averaged in, and the mean is unsound if they are the majority.", "By our own rule, a cell is partly crystallised if its cations' strongest Bragg peak is over half a perfect crystal's. Glassy ones have 0.15 to 0.4 of it, and some lie between.", "The hybrid's gaps of these glasses can miss those of real films by about 2 eV either way. Silica's is 9.9 eV against a measured 8.9 (Afanas'ev and Stesmans, 2000).", "The quick quench leaves defects in some films, such as molecules of water, or silicon with under four anions."], "this_stack": {"electron_barrier_ev": 1.027, "hole_barrier_ev": 3.358, "r2scan_gap_at_one_k_point_ev": 1.53}, "mean_of_all_stacks": {"electron_barrier_ev": 1.229, "hole_barrier_ev": 3.156, "percent_with_a_gap": 100.0}, "partly_crystallised": false, "strongest_bragg_peak_of_the_cations": 0.215, "closest_pair_across_without_hydrogen": {"atoms": "Te–O", "angstrom": 3.06}, "hydrogens_on_no_anion": 0, "oxygens_with_two_or_more_hydrogens": 1, "quench_ps": 14.7, "structure_from_learned_potential": {"lattice_angstrom": [[12.271, 0.0, 0.0], [-6.135, 10.627, 0.0], [0.0, 0.0, 26.074]], "sites_fractional": [["Mo", 0.1529, 0.6688, 0.0609], ["Te", 0.8183, 0.3359, 0.9914], ["Te", 0.8213, 0.3367, 0.1297], ["Mo", 0.3199, 0.0013, 0.0617], ["Te", 0.9858, 0.6687, 0.9923], ["Te", 0.9862, 0.6677, 0.1305], ["Mo", 0.1531, 0.1691, 0.061], ["Te", 0.8198, 0.8343, 0.9922], ["Te", 0.819, 0.836, 0.1304], ["Mo", 0.3201, 0.5022, 0.0607], ["Te", 0.9868, 0.168, 0.9912], ["Te", 0.9842, 0.1704, 0.1277], ["Mo", 0.4863, 0.8357, 0.0612], ["Te", 0.1542, 0.5032, 0.9914], ["Te", 0.1526, 0.5012, 0.1291], ["Mo", 0.4859, 0.3358, 0.0614], ["Te", 0.1512, 0.9988, 0.9941], ["Te", 0.1528, 0.0018, 0.13], ["Mo", 0.6532, 0.6688, 0.0614], ["Te", 0.32, 0.3353, 0.9918], ["Te", 0.3196, 0.336, 0.1302], ["Mo", 0.8192, 0.0017, 0.0604], ["Te", 0.4873, 0.6694, 0.9921], ["Te", 0.486, 0.6686, 0.1298], ["Mo", 0.6532, 0.1706, 0.0615], ["Te", 0.3199, 0.8355, 0.9919], ["Te", 0.3195, 0.8345, 0.1301], ["Mo", 0.8194, 0.5025, 0.0612], ["Te", 0.4854, 0.1685, 0.9927], ["Te", 0.486, 0.169, 0.1302], ["Mo", 0.9847, 0.8335, 0.0621], ["Te", 0.6524, 0.502, 0.9924], ["Te", 0.6525, 0.5018, 0.1307], ["Mo", 0.9862, 0.3366, 0.0595], ["Te", 0.6525, 0.0045, 0.9932], ["Te", 0.6535, 0.0029, 0.1297], ["O", 0.4531, 0.5395, 0.2541], ["O", 0.2299, 0.0794, 0.6107], ["O", 0.0083, 0.9761, 0.6758], ["O", 0.0299, 0.5735, 0.8251], ["O", 0.979, 0.1211, 0.5853], ["O", 0.0496, 0.0798, 0.3355], ["O", 0.2929, 0.2882, 0.2901], ["Y", 0.4442, 0.9476, 0.4955], ["Ta", 0.1571, 0.9236, 0.5724], ["O", 0.2437, 0.412, 0.5625], ["Ta", 0.1752, 0.6506, 0.485], ["O", 0.4778, 0.3392, 0.5467], ["Y", 0.8116, 0.1842, 0.7404], ["O", 0.2829, 0.7984, 0.4548], ["Ta", 0.901, 0.5826, 0.3367], ["O", 0.6941, 0.8888, 0.638], ["O", 0.5137, 0.5212, 0.4382], ["O", 0.9041, 0.6909, 0.6846], ["O", 0.0945, 0.4971, 0.4446], ["O", 0.1608, 0.8311, 0.6362], ["Ta", 0.1352, 0.4717, 0.3697], ["O", 0.9821, 0.5225, 0.7235], ["Ta", 0.4093, 0.3383, 0.4271], ["O", 0.3758, 0.8416, 0.7847], ["O", 0.7018, 0.3604, 0.5842], ["O", 0.5316, 0.2903, 0.4471], ["Y", 0.1159, 0.1652, 0.4125], ["O", 0.297, 0.6267, 0.3824], ["Y", 0.2035, 0.6413, 0.7691], ["O", 0.2108, 0.4615, 0.3058], ["O", 0.3976, 0.0804, 0.7857], ["O", 0.5301, 0.5631, 0.8623], ["Ta", 0.1449, 0.3253, 0.7011], ["Ta", 0.2225, 0.9369, 0.7843], ["O", 0.9829, 0.571, 0.6179], ["O", 0.2579, 0.487, 0.7197], ["O", 0.5409, 0.7997, 0.4289], ["O", 0.1142, 0.9954, 0.7871], ["O", 0.3389, 0.5986, 0.4799], ["Y", 0.661, 0.2354, 0.4016], ["O", 0.7424, 0.61, 0.6061], ["O", 0.0987, 0.1456, 0.2228], ["O", 0.3054, 0.5913, 0.8243], ["O", 0.7403, 0.0946, 0.5745], ["O", 0.6744, 0.6683, 0.7059], ["O", 0.4942, 0.29, 0.2503], ["Y", 0.6236, 0.1701, 0.6152], ["Ta", 0.626, 0.318, 0.5162], ["O", 0.5189, 0.475, 0.6399], ["O", 0.2897, 0.9027, 0.551], ["Ta", 0.0509, 0.6765, 0.6727], ["O", 0.5165, 0.6057, 0.5454], ["Y", 0.3406, 0.8023, 0.6271], ["O", 0.7558, 0.9332, 0.3682], ["O", 0.0415, 0.3375, 0.6511], ["O", 0.2015, 0.2119, 0.7354], ["O", 0.2774, 0.0299, 0.7073], ["O", 0.8146, 0.3194, 0.7928], ["O", 0.5854, 0.7792, 0.7993], ["Y", 0.8926, 0.8622, 0.3581], ["O", 0.2722, 0.0597, 0.2899], ["O", 0.5072, 0.8575, 0.5555], ["Y", 0.9332, 0.9643, 0.503], ["Ta", 0.6552, 0.5753, 0.3719], ["Ta", 0.3817, 0.4954, 0.8256], ["O", 0.5876, 0.058, 0.7426], ["Y", 0.8843, 0.596, 0.5548], ["O", 0.9124, 0.585, 0.2637], ["Y", 0.7051, 0.515, 0.6832], ["O", 0.0507, 0.3049, 0.3899], ["O", 0.4665, 0.5066, 0.7634], ["Ta", 0.5341, 0.8774, 0.7611], ["Ta", 0.1732, 0.0928, 0.6797], ["O", 0.9854, 0.9655, 0.4262], ["O", 0.7793, 0.8413, 0.5579], ["O", 0.2373, 0.6548, 0.5538], ["Ta", 0.4355, 0.6308, 0.4166], ["O", 0.9916, 0.8896, 0.2723], ["O", 0.306, 0.4205, 0.3889], ["O", 0.7958, 0.2103, 0.659], ["Ta", 0.6806, 0.9177, 0.5703], ["O", 0.3876, 0.6426, 0.6215], ["O", 0.9791, 0.8081, 0.5721], ["O", 0.7642, 0.649, 0.317], ["O", 0.3126, 0.1939, 0.3827], ["Ta", 0.4111, 0.2159, 0.3145], ["O", 0.5172, 0.6154, 0.3502], ["Y", 0.8323, 0.8096, 0.6412], ["Ta", 0.466, 0.1009, 0.7175], ["O", 0.7601, 0.528, 0.7723], ["Ta", 0.3606, 0.4511, 0.3138], ["Ta", 0.346, 0.5775, 0.555], ["O", 0.0058, 0.5057, 0.3479], ["O", 0.6694, 0.8887, 0.8921], ["Y", 0.4699, 0.5992, 0.6884], ["O", 0.2105, 0.6766, 0.6845], ["O", 0.796, 0.1638, 0.411], ["O", 0.1344, 0.0221, 0.5213], ["O", 0.5416, 0.1421, 0.5351], ["O", 0.0279, 0.1752, 0.4859], ["O", 0.0358, 0.6613, 0.4994], ["Ta", 0.1138, 0.0503, 0.2777], ["O", 0.2825, 0.2749, 0.4741], ["Ta", 0.7745, 0.9287, 0.8325], ["O", 0.2611, 0.3327, 0.8432], ["Y", 0.6656, 0.6387, 0.7937], ["O", 0.7485, 0.7071, 0.4131], ["O", 0.1957, 0.1086, 0.8824], ["O", 0.0171, 0.2497, 0.7524], ["O", 0.5712, 0.259, 0.6913], ["Ta", 0.8924, 0.4907, 0.7842], ["Ta", 0.5788, 0.5058, 0.5702], ["O", 0.4937, 0.3965, 0.3493], ["O", 0.9878, 0.7346, 0.3641], ["O", 0.9195, 0.0735, 0.8491], ["O", 0.4559, 0.0097, 0.6555], ["Ta", 0.9162, 0.2266, 0.6025], ["O", 0.5606, 0.0314, 0.4269], ["O", 0.7592, 0.3248, 0.4765], ["Y", 0.9426, 0.2914, 0.4668], ["O", 0.7486, 0.9735, 0.4872], ["O", 0.748, 0.4715, 0.3757], ["O", 0.7376, 0.9944, 0.7718], ["O", 0.4836, 0.791, 0.7014], ["O", 0.1958, 0.2479, 0.6455], ["Ta", 0.692, 0.9821, 0.421], ["Y", 0.1058, 0.1623, 0.8131], ["O", 0.1319, 0.7815, 0.7514], ["O", 0.2172, 0.9013, 0.8571], ["O", 0.5325, 0.1839, 0.3373], ["O", 0.947, 0.334, 0.5497], ["Y", 0.1874, 0.2141, 0.5537], ["O", 0.8228, 0.8125, 0.8226], ["O", 0.6954, 0.5085, 0.5151], ["H", 0.1537, 0.2351, 0.2265], ["H", 0.5755, 0.2989, 0.2444], ["H", 0.8962, 0.6445, 0.246], ["H", 0.524, 0.6234, 0.2562], ["H", 0.5931, 0.8078, 0.8909], ["H", 0.2753, 0.1829, 0.8894], ["H", 0.2727, 0.8759, 0.872], ["H", 0.2086, 0.0361, 0.8805]]}, "structure_after_r2scan": {"lattice_angstrom": [[12.271, 0.0, 0.0], [-6.135, 10.627, 0.0], [0.0, 0.0, 26.074]], "sites_fractional": [["Mo", 0.1419, 0.6756, 0.0591], ["Te", 0.8068, 0.3423, 0.9895], ["Te", 0.809, 0.3424, 0.1287], ["Mo", 0.3089, 0.0065, 0.0597], ["Te", 0.9737, 0.6745, 0.9905], ["Te", 0.9747, 0.6739, 0.1285], ["Mo", 0.141, 0.1757, 0.0597], ["Te", 0.8089, 0.8409, 0.9902], ["Te", 0.8067, 0.842, 0.1289], ["Mo", 0.3077, 0.5075, 0.0589], ["Te", 0.9749, 0.1749, 0.9897], ["Te", 0.9719, 0.1761, 0.1269], ["Mo", 0.4737, 0.8421, 0.0591], ["Te", 0.1416, 0.509, 0.9896], ["Te", 0.1407, 0.5075, 0.1276], ["Mo", 0.4728, 0.3412, 0.0599], ["Te", 0.1393, 0.0051, 0.9926], ["Te", 0.1415, 0.0072, 0.1281], ["Mo", 0.6418, 0.6758, 0.0592], ["Te", 0.3074, 0.3405, 0.9902], ["Te", 0.3069, 0.342, 0.1289], ["Mo", 0.8075, 0.0076, 0.0586], ["Te", 0.4749, 0.6754, 0.9903], ["Te", 0.4743, 0.6752, 0.1277], ["Mo", 0.642, 0.1778, 0.0597], ["Te", 0.308, 0.8416, 0.9898], ["Te", 0.308, 0.8404, 0.1288], ["Mo", 0.8079, 0.5075, 0.0595], ["Te", 0.4737, 0.1751, 0.9908], ["Te", 0.4742, 0.1746, 0.1286], ["Mo", 0.972, 0.839, 0.0603], ["Te", 0.6406, 0.5076, 0.9907], ["Te", 0.6411, 0.5085, 0.1285], ["Mo", 0.9732, 0.3424, 0.0581], ["Te", 0.641, 0.0118, 0.991], ["Te", 0.6415, 0.0089, 0.1278], ["O", 0.4523, 0.537, 0.2556], ["O", 0.2257, 0.0723, 0.6115], ["O", 0.0073, 0.9734, 0.6778], ["O", 0.0358, 0.5729, 0.8234], ["O", 0.9812, 0.1164, 0.5866], ["O", 0.0542, 0.0768, 0.3376], ["O", 0.2928, 0.2847, 0.2917], ["Y", 0.449, 0.9464, 0.4958], ["Ta", 0.1601, 0.9212, 0.5714], ["O", 0.2478, 0.4102, 0.5638], ["Ta", 0.1814, 0.65, 0.4855], ["O", 0.4804, 0.3368, 0.5475], ["Y", 0.8176, 0.1831, 0.7415], ["O", 0.2889, 0.7976, 0.4552], ["Ta", 0.9039, 0.5799, 0.3372], ["O", 0.6941, 0.8846, 0.6391], ["O", 0.5163, 0.5203, 0.4396], ["O", 0.9076, 0.6877, 0.6839], ["O", 0.098, 0.494, 0.4467], ["O", 0.1605, 0.825, 0.6348], ["Ta", 0.1364, 0.4676, 0.3713], ["O", 0.9783, 0.5161, 0.7222], ["Ta", 0.4127, 0.3378, 0.4283], ["O", 0.3779, 0.845, 0.7836], ["O", 0.7032, 0.3585, 0.5851], ["O", 0.535, 0.2889, 0.4484], ["Y", 0.1195, 0.1592, 0.4144], ["O", 0.2983, 0.623, 0.3842], ["Y", 0.207, 0.642, 0.7693], ["O", 0.2106, 0.4574, 0.3076], ["O", 0.3998, 0.0822, 0.7851], ["O", 0.5321, 0.5609, 0.8603], ["Ta", 0.1511, 0.3237, 0.702], ["Ta", 0.2256, 0.9352, 0.7844], ["O", 0.9838, 0.5667, 0.6162], ["O", 0.2631, 0.4857, 0.7215], ["O", 0.5439, 0.7989, 0.43], ["O", 0.1163, 0.9932, 0.7852], ["O", 0.3424, 0.5981, 0.4813], ["Y", 0.6657, 0.2347, 0.4019], ["O", 0.7457, 0.607, 0.6063], ["O", 0.0899, 0.1424, 0.2248], ["O", 0.3164, 0.6008, 0.8224], ["O", 0.7434, 0.0912, 0.5756], ["O", 0.6807, 0.6687, 0.7053], ["O", 0.4991, 0.292, 0.2529], ["Y", 0.6279, 0.1682, 0.6162], ["Ta", 0.6294, 0.3156, 0.5167], ["O", 0.5225, 0.4743, 0.6407], ["O", 0.2961, 0.9038, 0.5513], ["Ta", 0.0517, 0.6702, 0.6715], ["O", 0.5197, 0.6045, 0.5464], ["Y", 0.3436, 0.8022, 0.6281], ["O", 0.7598, 0.9314, 0.3693], ["O", 0.0468, 0.3344, 0.6517], ["O", 0.206, 0.21, 0.7363], ["O", 0.28, 0.0257, 0.7066], ["O", 0.8191, 0.3178, 0.7929], ["O", 0.5867, 0.7754, 0.7965], ["Y", 0.8979, 0.8609, 0.3583], ["O", 0.2746, 0.0596, 0.2904], ["O", 0.5092, 0.8537, 0.5561], ["Y", 0.9364, 0.9589, 0.5048], ["Ta", 0.6581, 0.5755, 0.3713], ["Ta", 0.386, 0.4985, 0.8228], ["O", 0.5914, 0.0586, 0.7423], ["Y", 0.887, 0.5957, 0.5537], ["O", 0.917, 0.5826, 0.2648], ["Y", 0.7062, 0.5108, 0.6833], ["O", 0.0556, 0.3014, 0.3924], ["O", 0.4733, 0.5058, 0.7615], ["Ta", 0.5362, 0.878, 0.7612], ["Ta", 0.1732, 0.0875, 0.6816], ["O", 0.9868, 0.9607, 0.428], ["O", 0.7798, 0.8368, 0.5588], ["O", 0.2395, 0.6527, 0.5547], ["Ta", 0.4387, 0.6291, 0.4176], ["O", 0.9952, 0.8889, 0.2746], ["O", 0.311, 0.4211, 0.3901], ["O", 0.7996, 0.2068, 0.6596], ["Ta", 0.6828, 0.9145, 0.5712], ["O", 0.39, 0.6421, 0.6227], ["O", 0.9809, 0.8085, 0.57], ["O", 0.7675, 0.6498, 0.3172], ["O", 0.3163, 0.1929, 0.3842], ["Ta", 0.4136, 0.2136, 0.3153], ["O", 0.5189, 0.6144, 0.3514], ["Y", 0.8333, 0.8056, 0.6428], ["Ta", 0.4701, 0.1022, 0.7178], ["O", 0.763, 0.5258, 0.7713], ["Ta", 0.3613, 0.4481, 0.3147], ["Ta", 0.349, 0.576, 0.5564], ["O", 0.0058, 0.5004, 0.3502], ["O", 0.6669, 0.8908, 0.8903], ["Y", 0.4774, 0.604, 0.6892], ["O", 0.2111, 0.672, 0.6841], ["O", 0.8, 0.1625, 0.4118], ["O", 0.141, 0.0217, 0.5202], ["O", 0.5471, 0.1403, 0.5359], ["O", 0.0311, 0.1709, 0.4877], ["O", 0.0436, 0.6633, 0.5004], ["Ta", 0.116, 0.051, 0.2779], ["O", 0.2859, 0.2749, 0.4755], ["Ta", 0.7755, 0.9271, 0.8327], ["O", 0.2617, 0.3383, 0.8401], ["Y", 0.6704, 0.6364, 0.7942], ["O", 0.7505, 0.7054, 0.4135], ["O", 0.2149, 0.116, 0.8779], ["O", 0.0214, 0.247, 0.7522], ["O", 0.5762, 0.2608, 0.6915], ["Ta", 0.8951, 0.4884, 0.7841], ["Ta", 0.581, 0.5034, 0.5709], ["O", 0.4947, 0.3953, 0.3506], ["O", 0.9878, 0.7296, 0.3666], ["O", 0.9218, 0.0718, 0.8479], ["O", 0.4595, 0.0101, 0.6557], ["Ta", 0.9202, 0.2235, 0.6038], ["O", 0.5657, 0.0311, 0.4275], ["O", 0.7633, 0.3235, 0.4774], ["Y", 0.9463, 0.2871, 0.4682], ["O", 0.7517, 0.9724, 0.4884], ["O", 0.7493, 0.4696, 0.3756], ["O", 0.7385, 0.9931, 0.772], ["O", 0.4831, 0.7929, 0.7012], ["O", 0.1997, 0.2436, 0.6466], ["Ta", 0.6964, 0.9807, 0.4219], ["Y", 0.1105, 0.1608, 0.8144], ["O", 0.1368, 0.7814, 0.7503], ["O", 0.2181, 0.8988, 0.8567], ["O", 0.5314, 0.1787, 0.34], ["O", 0.9498, 0.3299, 0.5507], ["Y", 0.1903, 0.2117, 0.5547], ["O", 0.824, 0.8115, 0.8219], ["O", 0.6977, 0.5055, 0.5156], ["H", 0.1459, 0.2324, 0.225], ["H", 0.5815, 0.3087, 0.2431], ["H", 0.9155, 0.6475, 0.2443], ["H", 0.5231, 0.6208, 0.2525], ["H", 0.5937, 0.8074, 0.8929], ["H", 0.2861, 0.1873, 0.8937], ["H", 0.2616, 0.864, 0.8753], ["H", 0.2231, 0.041, 0.8815]]}, "definitions": "The barrier for holes is the channel's valence edge less the insulator's, and that for electrons is the insulator's conduction edge less the channel's. By our own rule, the glass's valence edge passes over one filled level for every 20 anions, which in oxides usually puts it 0.2 to 0.7 eV under the highest, and with nitrogen can put it further. Its conduction edge passes over up to as many empty levels that are spread over fewer than ten atoms.", "run_times": ["r²SCAN and HSE06 on the channel in our DFT code, 2 runs (3 to 12 atoms): 17 to 235 s each on 16 vCPUs (AMD EPYC, Intel Xeon).", "melt, quench and vibrations of the glass with PET-MAD, 6 runs (99 atoms): 1,060 to 2,200 s each on 4 vCPUs (AMD EPYC, Intel Xeon).", "r²SCAN relaxation of the glass in our DFT code, 6 runs (99 atoms): 220 to 513 s each on 16 vCPUs (AMD EPYC, Intel Xeon).", "levels of the glass in our DFT code, once with HSE06 and twice with dielectric-dependent PBE0, 6 runs (99 atoms): 176 to 459 s each on 16 vCPUs (AMD EPYC, Intel Xeon).", "melt and quench of the film with PET-MAD, 16 runs (142 atoms): 1,502 to 2,616 s each on 4 vCPUs (AMD EPYC, Intel Xeon).", "relaxation of the sheet on the film with PET-MAD and D3, 16 runs (178 atoms): 366 to 840 s each on 4 vCPUs (AMD EPYC, Intel Xeon).", "r²SCAN+rVV10 relaxation of the stack in our DFT code, 16 runs (178 atoms): 103 to 316 s each on 16 vCPUs (AMD EPYC, Intel Xeon)."]}